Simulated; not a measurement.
{"formula": "Li6O(PO4)Br", "space_group": "F-43m", "property": "infrared spectrum", "method": {"name": "r²SCAN, from the harmonic vibrations at Γ and the Born charges", "program": "dft", "known_error": "In our tests of r²SCAN on 200 measured infrared and Raman lines of 41 crystals, half of the frequencies were within 1.6% and nine in ten within 7%, soft ones worst, but no intensity was compared with a measurement."}, "notes": ["By symmetry, the optical modes are 2A1 + 2E, seen in Raman spectra alone; 7T2, seen in both Raman and infrared spectra; and 3T1, seen in neither.", "Only a few kinds of bond are examined in naming a mode's motion, so it may also stretch others.", "The lines are at their harmonic, transverse frequencies. Stability away from Γ wasn't calculated. Intensities are areas, averaged over directions and for a mole of the formula as it's written. A relative one has the largest as 100, and is null where symmetry forbids the line. Only the main shares of the kinetic energy are given.", "The remaining notes are on the crystal's structure and ground state.", "The gap in r²SCAN is typically 20 to 30% too narrow, by our tests."], "structure": {"cell": {"a": 8.271}, "sites": [["Li", "24f", 0.2329, 0, 0], ["P", "4c", 0.25, 0.25, 0.25], ["O", "4a", 0, 0, 0], ["O", "16e", 0.3579, 0.3579, 0.3579], ["Br", "4d", 0.75, 0.75, 0.75]], "relaxed_in": "r²SCAN", "starting_structure": "a calculated one from the Materials Project"}, "values": {"infrared_active_lines": 7, "strongest_line_cm-1": 506, "its_intensity_km_per_mol": 2810, "total_intensity_km_per_mol": 6564, "highest_polar_longitudinal_frequency_cm-1": 1084, "lines": [{"frequency_cm-1": 89, "symmetry": "T1", "relative_intensity": null, "raman_active": false, "kinetic_energy": "Li 94%"}, {"frequency_cm-1": 109, "symmetry": "T2", "relative_intensity": 10, "raman_active": true, "kinetic_energy": "Br 63%, Li 19%"}, {"frequency_cm-1": 226, "symmetry": "T1", "relative_intensity": null, "raman_active": false, "kinetic_energy": "O 79%, Li 21%", "motion": "turns PO₄ groups"}, {"frequency_cm-1": 228, "symmetry": "T2", "relative_intensity": 28, "raman_active": true, "kinetic_energy": "Li 53%, O 28%, P 17%"}, {"frequency_cm-1": 363, "symmetry": "T2", "relative_intensity": 24, "raman_active": true, "kinetic_energy": "Li 50%, O 47%"}, {"frequency_cm-1": 368, "symmetry": "E", "relative_intensity": null, "raman_active": true, "kinetic_energy": "Li 78%, O 22%"}, {"frequency_cm-1": 467, "symmetry": "T1", "relative_intensity": null, "raman_active": false, "kinetic_energy": "Li 86%"}, {"frequency_cm-1": 489, "symmetry": "T2", "relative_intensity": 0, "raman_active": true, "kinetic_energy": "Li 56%, O 40%"}, {"frequency_cm-1": 498, "symmetry": "E", "relative_intensity": null, "raman_active": true, "kinetic_energy": "O 78%, Li 22%", "motion": "bends PO₄ groups"}, {"frequency_cm-1": 506, "symmetry": "T2", "relative_intensity": 100, "raman_active": true, "kinetic_energy": "Li 68%, O 31%"}, {"frequency_cm-1": 598, "symmetry": "A1", "relative_intensity": null, "raman_active": true, "kinetic_energy": "Li 100%"}, {"frequency_cm-1": 624, "symmetry": "T2", "relative_intensity": 1, "raman_active": true, "kinetic_energy": "O 52%, Li 35%", "motion": "bends PO₄ groups"}, {"frequency_cm-1": 932, "symmetry": "A1", "relative_intensity": null, "raman_active": true, "kinetic_energy": "O 100%", "motion": "stretches P–O symmetrically"}, {"frequency_cm-1": 1033, "symmetry": "T2", "relative_intensity": 71, "raman_active": true, "kinetic_energy": "O 54%, P 45%", "motion": "stretches P–O antisymmetrically"}]}, "ground_state": {"method": "r²SCAN", "program": "dft", "energy_above_hull_meV_per_atom": 0, "magnetic_order": "none"}, "notes_on_the_results": {"notes": ["The Born charges, as means over directions and each element's atoms, are 1.06 for Li, 3.14 for P, −1.69 for O and −1.06 for Br. A line's dipole needn't follow from the mean Born charges, since their principal values run from −2.10 to −1.41 for O. A flat surface's strongest phonon polariton, at which the permittivity is −1, lies at 595 cm⁻¹."]}, "run_times": {"this_property": ["r²SCAN DFPT Γ-point phonons, permittivity and Born charges with their ground state (13 atoms, 4×4×4 k-mesh, further k-points of its own for the field's response): 43 s on 4 vCPUs (AMD EPYC)."]}}